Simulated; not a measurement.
{"formula": "MnAl2O4", "space_group": "Fd-3m", "property": "relaxed structure and ground state", "method": {"name": "B3LYP", "program": "dft", "in_general": "The crystal is relaxed with density functional theory in a plane-wave PAW code, using B3LYP, a hybrid functional that was fitted to molecules, with a fifth of exact exchange, with spin. DFT starts from a learned potential's guess (PET-MAD or PET-OMat) where that lies near the starting structure, and from the starting structure too where the guess goes far. A few collinear magnetic orders are tried wherever a moment survives, and the relaxation keeps the starting symmetry unless such an order lowers it. All this is at 0 K, for perfectly ordered crystals, without zero-point energy, spin–orbit coupling, a Hubbard U or long-range dispersion forces. Here r²SCAN relaxes each crystal first and searches its magnetic orders. B3LYP then relaxes it again on a coarser k-mesh, and its energy is corrected to the usual mesh by the change that r²SCAN shows between the two. In HSE06, where we tested it, that leaves an error of about 2 meV per atom in an insulator, and up to 20 in a metal. Where both functionals give a crystal no moments and a gap of over 0.15 eV, and r²SCAN shows that the coarser mesh displaces its structure, that is corrected in the same way."}, "values": {"volume_Å3_per_atom": 10.0, "density_g_per_cm3": 4.1, "formation_energy_eV_per_atom": -3.033, "band_gap_eV": 4.88, "least_direct_gap_eV": 4.88, "magnetic_order": "antiferromagnetic", "net_spin_moment_μB_per_formula_unit": 0.0, "largest_atomic_spin_moment_μB": 4.01}, "structure": {"origin_choice": 2, "cell": {"a": 8.243}, "sites": [["Mn", "8a", 0.125, 0.125, 0.125], ["Al", "16d", 0.5, 0.5, 0.5], ["O", "32e", 0.2665, 0.2665, 0.2665]], "relaxed_in": "B3LYP", "starting_structure": "a calculated one from the Materials Project", "before_relaxation": {"space_group": "Fd-3m", "origin_choice": 2, "cell": {"a": 8.187}, "sites": [["Mn", "8a", 0.125, 0.125, 0.125], ["Al", "16d", 0.5, 0.5, 0.5], ["O", "32e", 0.2664, 0.2664, 0.2664]]}}, "notes_on_the_results": {"notes": ["Relaxed MnAl₂O₄: space group Fd-3m, 14 atoms in the primitive cell, 10.00 Å³ per atom, 4.10 g/cm³", "Neighbours: Mn has 4 O at 2.02 Å [MnO₄ tetrahedron]. Al has 6 O at 1.93 Å [AlO₆ octahedron, angles 82 to 98°]. O has 3 Al at 1.93 Å and 1 Mn at 2.02 Å. The shortest Al–Al distance is 2.91 Å, Mn–Al 3.42 Å and Mn–Mn 3.57 Å.", "Formation energy: −3.033 eV per atom, from antiferromagnetic δ-Mn (space group Im-3m, not its usual form), fcc Al (space group Fm-3m) and O₂ molecules.", "Magnetism: antiferromagnetic, with no net moment. Spins are opposed in all of the Mn–Mn pairs at 3.57 Å. The spins form alternating (100) layers, 2.1 Å apart. The moments within atomic spheres, whose radii are about 0.4 of each atom's shortest bond and so grow with it, are Mn ±4.01, O ±0.05 μB. r²SCAN searched the magnetic orders from five collinear starts, and its best with opposed spins was then relaxed in B3LYP, as were parallel spins. In B3LYP it lies 34 meV per Mn below them. In r²SCAN itself, the best order with opposed spins lies 40 meV per Mn below parallel spins.", "r²SCAN had relaxed the crystal to 9.83 Å³ per atom.", "Band gap (B3LYP): 4.88 eV, direct, at Γ. On this structure r²SCAN's gap is 3.14 eV, and direct."]}, "run_times": {"this_calculation": ["r²SCAN single point, 12 runs (spin-polarised): from 4 s (14 atoms, 4×4×4 k-mesh) to 9 s (14 atoms, 7×7×7 k-mesh) on 4 vCPUs (AMD EPYC), summing to 74 s.", "r²SCAN relaxation (14 atoms, 4×4×4 k-mesh, spin-polarised, 5 steps): 7 s on 4 vCPUs (AMD EPYC).", "B3LYP single point, 2 runs (14 atoms, 3×3×3 k-mesh, spin-polarised): 8 to 10 s each on 16 vCPUs (AMD EPYC).", "PBEsol+U single point, 2 runs (14 atoms, 16 k-points, spin-polarised): 3 to 4 s each on 4 vCPUs (AMD EPYC).", "B3LYP single point, 2 runs (14 atoms, 3×3×3 k-mesh, spin-polarised): 24 to 25 s each on 16 vCPUs (Intel Xeon).", "B3LYP relaxation, 2 runs (14 atoms, 3×3×3 k-mesh, spin-polarised, 5 steps): 28 to 37 s each on 16 vCPUs.", "r²SCAN single point with band energies, 2 runs (14 atoms, 7×7×7 k-mesh, spin-polarised): 10 s (bands at 9 k-points) and 13 s (bands at 32 k-points) on 4 vCPUs (AMD EPYC).", "B3LYP single point with band energies (14 atoms, 4×4×4 k-mesh, bands at 1 k-point, spin-polarised): 21 s on 16 vCPUs (AMD EPYC).", "Together these used 48 vCPU-minutes."]}}